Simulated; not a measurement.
{"formula": "K2ScU3O11", "space_group": "C2/c", "property": "relaxed structure and formation energy", "method": {"name": "r²SCAN+U (U = 1 eV on uranium)", "program": "dft", "known_error": "On oxides and halides of Ce and uranium in our tests, it missed measured formation enthalpies by 0.04 eV per atom on average."}, "notes": ["A learned potential took the relaxation's first steps, and DFT finished it. No distortion of lower symmetry was looked for, except any that an order of spins or orbitals brings, so the crystal may be unstable against one.", "The values with spin–orbit coupling rest on a further run, with no atom moved and the spins started along c. All the others leave it out.", "The hull is built from a list of measured and predicted phases of these elements, in the same method. Most of those were relaxed by a learned potential and then loosely by DFT, which in a few left the potential's cell as it was.", "The energies of the metals with a U, and of O₂, F₂ and Cl₂, each have a shift that is fitted to measured formation enthalpies.", "A label such as U1 counts that element's sites, in the structure's order.", "The moments on uranium are the spins alone, without the orbital moment, which opposes the spin and is usually as large or larger. The real moments on uranium, and their order, may be quite different, or they may vanish.", "Uranium has no stable isotope, so this crystal is radioactive.", "The formation energy isn't corrected for spin–orbit coupling.", "In our tests on UO₂, CeO₂ and CeF₃, the gap in r²SCAN+U was about 1 to 3 eV too narrow (against the measured gaps in Chen and Kaltsoyannis, J. Phys. Chem. C 126, 11426, 2022; Lukens et al., Chemical Science, 2023; and Itoh et al., Journal of Luminescence, 2009).", "With spin–orbit coupling a gap in r²SCAN+U is usually too narrow, so it needn't be nearer the real one than the gap without.", "r²SCAN+U can choose the wrong magnetic order, or give one to a crystal that really has none.", "With a U, an order of the f orbitals can distort a crystal far more than it really does."], "caution": "Some of these results are doubtful; see the notes after them.", "values": {"formation_energy_eV_per_atom": -3.247, "energy_above_hull_meV_per_atom": 15, "band_gap_eV": 0.96, "gap_is_direct": false, "least_direct_gap_eV": 0.98, "density_g_per_cm3": 6.74, "volume_Å3_per_atom": 14.69, "magnetic_order": "antiferromagnetic", "kind_of_order_is_decided_in_this_method": false, "net_moment_μB_per_formula_unit": 0.0, "band_gap_with_spin_orbit_eV": 0.66, "dimensions_of_bonding": 3, "is_polar": false, "nearest_neighbours_Å": {"U–O": 1.95, "Sc–O": 2.09, "K–O": 2.78}, "neighbours": {"K": "10 O (7 at 2.78 to 2.84 and 3 at 3.35 to 3.45 Å) [3 more O at 4.13 to 4.21 Å]", "Sc": "6 O (2 at 2.09, 2 at 2.15 and 2 at 2.16 Å) [ScO₆ octahedron]", "U1": "7 O (2 at 2.02, 4 at 2.26 and 1 at 2.62 Å) [distorted UO₇ pentagonal bipyramid]", "U2": "7 O (6 at 1.95 to 2.23 and 1 at 2.61 Å) [distorted UO₇ pentagonal bipyramid]", "O1 and O3": "3 U (2 at 2.14 to 2.26 and 1 at 2.61 to 2.62 Å, the nearest two 154 to 157° apart) and 2 K at 3.35 to 3.45 Å", "O2, O5 and O6": "1 U at 1.95 to 2.02 Å, 1 Sc at 2.09 to 2.16 Å and 2 K at 2.78 to 2.84 Å", "O4": "3 U (1 at 2.19, 1 at 2.23 and 1 at 2.26 Å) and 1 K at 2.80 Å"}, "shortest_distances_of_other_pairs_Å": {"U–U": 3.75, "Sc–U": 3.78, "K–U": 3.82, "K–K": 3.87, "K–Sc": 3.92}, "lowest_mixture_of_other_formulas": [{"formula": "K2U2O7", "space_group": "P2_1", "share_of_atoms": 0.647, "formation_energy_eV_per_atom": -3.027, "structure_is_from": "the Materials Project"}, {"formula": "ScUO4", "space_group": "P2_1/c", "share_of_atoms": 0.353, "formation_energy_eV_per_atom": -3.692, "structure_is_from": "our own calculations"}], "energy_above_that_mixture_meV_per_atom": 15}, "structure": {"cell": {"a": 11.875, "b": 6.779, "c": 13.032, "beta": 107.77}, "sites": [["K", "8f", 0.0769, 0.2462, 0.4863], ["Sc", "4c", 0.25, 0.25, 0], ["U", "4e", 0, 0.8842, 0.25], ["U", "8f", 0.1818, 0.4309, 0.2493], ["O", "4e", 0, 0.4973, 0.25], ["O", "8f", 0.0877, 0.1324, 0.9087], ["O", "8f", 0.1278, 0.1286, 0.2466], ["O", "8f", 0.1556, 0.2535, 0.7119], ["O", "8f", 0.1558, 0.3969, 0.0952], ["O", "8f", 0.2255, 0.4852, 0.4034]], "relaxed_in": "r²SCAN+U (U = 1 eV on uranium)", "before_relaxation": {"source": "a guess, made by putting other elements into another crystal's structure, and relaxing or resizing it with learned potentials", "space_group": "R32", "cell": {"a": 6.79, "c": 37.47}, "sites": [["K", "6c", 0, 0, 0.0776], ["K", "6c", 0, 0, 0.4194], ["Sc", "6c", 0, 0, 0.252], ["U", "9d", 0.3634, 0, 0], ["U", "9e", 0.6347, 0, 0.5], ["O", "6c", 0, 0, 0.154], ["O", "6c", 0, 0, 0.3453], ["O", "9d", 0.7486, 0, 0], ["O", "9e", 0.2559, 0, 0.5], ["O", "18f", 0.0169, 0.2704, 0.2807], ["O", "18f", 0.0169, 0.7466, 0.7827]]}}, "notes_on_the_results": {"notes": ["The lowest orders that were compared lie within 1 meV per magnetic atom of each other, so in this method the crystal would order only below about 10 K, if at all, unless other pairs of spins couple more strongly.", "The crystal's relaxation began in space group R32 with 34 atoms in the primitive cell, and didn't keep that symmetry.", "Through its 6 O, Sc shares corners with 6 U. Through its 7 O, each U shares edges with 4 U, and corners with 2 Sc and 2 U. That count leaves out K.", "The formation energy is relative to bcc K, hcp Sc (ferromagnetic in r²SCAN, unlike the real metal; the moments lower that metal by about 40 meV per Sc atom), uranium's fitted energy and O₂'s fitted energy.", "Another structure of this formula, one built by analogy with a form of K₂MnU₃O₁₁, in space group C2, lies 2 meV per atom above the crystal, which counts as a tie, and has nearly the same volume.", "The magnetic order is undecided, since the lowest states are too close to rank with confidence.", "Occupations of the f shells' natural orbitals, out of 1 for each spin, with U = 1 eV on uranium: U1, majority 0.98, 0.34, 0.17, 0.15, 0.10, 0.08, 0.05 and minority 0.27, 0.14, 0.13, 0.10, 0.07, 0.05, 0.01; U2, 0.40, 0.22, 0.20, 0.17, 0.13, 0.10, 0.05 in both spins. These 5f orbitals are found without spin–orbit coupling, which would mix them, so the real states are combinations of them.", "The electrons with a U may settle in several states, and this is the lowest that a search found in this cell. The orbitals with a U have less symmetry than the starting structure, and the atoms were free to follow.", "The band gap is indirect, from Γ to the zone-boundary point k = (1, 0, 0). The least direct gap lies at the zone-boundary point k = (1, 0, 0). Here k is in the reciprocal axes of the conventional cell.", "Its band edges weren't searched for again with spin–orbit coupling, so its gap with that may be too wide."]}, "run_times": {"relaxation_and_ground_state": ["The learned potential PET-OMat, first guess at the structure, which DFT may not use (34 atoms): 18 s on 4 vCPUs (AMD EPYC).", "r²SCAN+U single point (34 atoms, 25 k-points, spin-polarised): 3.4 min on 4 vCPUs (Intel Xeon).", "r²SCAN+U single point, 21 runs: from 18 s (34 atoms, 12 k-points, spin-polarised, light settings) to 12 min (68 atoms, 16 k-points, spin-polarised, light settings) on 16 vCPUs, summing to 68 min.", "r²SCAN+U search for the lowest filling of the orbitals, 3 runs (34 atoms, spin-polarised, light settings): from 37 s (12 k-points) to 16 min (16 k-points) on 16 vCPUs, summing to 20 min.", "r²SCAN+U relaxation, 5 runs (34 atoms, spin-polarised): from 11 min (60 k-points, 10 steps) to 1.7 h (100 k-points, 16 steps) on 16 vCPUs, summing to 3.1 h.", "r²SCAN+U single point with band energies, 3 runs (34 atoms, spin-polarised): from 56 s (24 k-points, bands at 12 k-points) to 18 min (96 k-points, bands at 163 k-points) on 16 vCPUs, summing to 33 min.", "r²SCAN+U+SOC single point with band energies (34 atoms, 24 k-points, bands at 12 k-points): 24 min on 16 vCPUs (Intel Xeon).", "Together these used 88 vCPU-hours."]}}